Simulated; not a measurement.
{"formula": "EuScAs", "space_group": "I4/mmm", "property": "Mössbauer parameters", "of": {"nucleus": "151Eu"}, "method": {"name": "r²SCAN", "program": "dft", "known_error": "In our tests its isomer shifts missed 26 measured ones by 1.3 mm/s on average, of a range of 14."}, "notes": ["The parameters are for atoms at rest. Velocities are for the γ ray of 21.54 keV. The coupling is eQVzz, for the ground level's tabulated quadrupole moment Q of +903 mb (Stone, IAEA, INDC(NDS)-0833, 2021).", "The isomer shift is against EuF₃, from the density at the nucleus by a straight line that is fitted to the measured shifts of 26 sites. It spreads the shifts of Eu(II) about half as widely again as they are measured. For Eu(III) it has held only in oxides and a fluoride. Beside Cl and Br, r²SCAN left that ion partly divalent, and its shift 4 mm/s too low. We haven't compared this nucleus's calculated couplings with measured ones.", "Spin–orbit coupling is left out, which can move the gradients at and beside Eu. In our tests it moved some heavy elements' by next to nothing, and Bi's in Bi₂Se₃ by over half.", "The gradients are those of the magnetic state, whose order, uneven filling of the orbitals or slight distortion can give a site a gradient or an asymmetry that the structure's symmetry forbids.", "In a metal, Eu that is really trivalent or of intermediate valence can come out too nearly divalent, with a shift that is several mm/s too low.", "The remaining notes are on the crystal's structure and ground state.", "r²SCAN can make the volume of a compound of divalent Eu 5% too small.", "r²SCAN can give a metal moments that are too large, or that the real one lacks, and can choose the wrong order."], "caution": "The crystal's structure or ground state is in some doubt; see the notes after the results.", "values": {"sites": {"Eu": {"isomer_shift_mm_per_s": -8.9, "quadrupole_coupling_mm_per_s": -2.73, "Vzz_1e21_V_per_m2": -2.17, "asymmetry": 0, "Vzz_axis": "along c (towards a neighbouring As)"}}}, "structure": {"cell": {"a": 4.316, "c": 15.817}, "sites": [["Eu", "4e", 0, 0, 0.1785], ["Sc", "4c", 0, 0.5, 0], ["As", "4e", 0, 0, 0.3801]], "relaxed_in": "r²SCAN", "starting_structure": "a guess, made by putting other elements into another crystal's structure, and relaxing or resizing it with learned potentials"}, "ground_state": {"method": "r²SCAN", "program": "dft", "energy_above_hull_meV_per_atom": 0, "magnetic_order": "ferromagnetic"}, "notes_on_the_results": {"notes": ["No hyperfine field is given, since in our tests at Eu and Gd its contact part was 3 to 8 times the whole measured field.", "The remaining notes are on the crystal's structure and ground state.", "r²SCAN puts europium's filled 4f states too high, which often closes a gap, and then makes its magnetic order unreliable. In that functional the crystal's electrons nearly fill whole bands, so the real one may well be a semiconductor."]}, "run_times": {"this_property": ["r²SCAN single point with electric field gradients, 2 runs (6 atoms, spin-polarised): 45 s (1,600 k-points) and 59 s (2,700 k-points) on 16 vCPUs (Intel Xeon)."]}}